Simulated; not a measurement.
{"formula": "Cu2CdI2Br2", "space_group": "P2", "property": "band gap", "method": {"name": "HSE06, without phonons or spin–orbit coupling, but for the values that name the coupling", "program": "dft", "known_error": "In our tests on 80 compounds of Cu or Ag, HSE06 missed the measured gap by 0.35 eV on average, and was usually too narrow."}, "notes": ["The change that spin–orbit coupling makes to the gap is from HSE06 made self-consistent with it.", "The remaining notes are on the crystal's structure and ground state.", "r²SCAN binds monovalent Cu in halides too weakly against divalent Cu and the metal, by 0.3 to 0.5 eV for each Cu atom in our tests against measurement. So it makes the real CuCl, CuBr and CuI unstable, and halides with less Cu too stable."], "structure": {"cell": {"a": 5.931, "b": 5.744, "c": 6.045, "beta": 91.93}, "sites": [["Cu", "1a", 0, 0, 0], ["Cu", "1c", 0.5, 0.5063, 0], ["Cd", "1b", 0, 0.5134, 0.5], ["I", "2e", 0.2765, 0.232, 0.2501], ["Br", "2e", 0.2552, 0.7669, 0.7726]], "relaxed_in": "r²SCAN+rVV10", "starting_structure": "a calculated one from the Open Quantum Materials Database"}, "values": {"band_gap_eV": 2.35, "gap_type": "direct", "valence_top_at": "Γ", "conduction_bottom_at": "Γ", "least_direct_gap_eV": 2.35, "band_gap_with_spin_orbit_eV": 2.21, "least_direct_gap_with_spin_orbit_eV": 2.21}, "ground_state": {"method": "r²SCAN+rVV10", "program": "dft", "energy_above_hull_meV_per_atom": 78, "band_gap_eV": 1.31, "band_gap_with_spin_orbit_eV": 1.24, "magnetic_order": "none"}, "run_times": {"this_property": ["HSE06 single point with band energies (7 atoms, 90 k-points, bands at 6 k-points): 37 s on 16 vCPUs (Intel Xeon).", "HSE06 single point (7 atoms, 3×3×3 k-mesh): 10 s on 16 vCPUs (Intel Xeon).", "HSE06+SOC single point (7 atoms, 3×3×3 k-mesh): 79 s on 16 vCPUs (Intel Xeon).", "Together these used 34 vCPU-minutes."]}}